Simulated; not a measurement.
{"formula": "BeH2", "space_group": "Ibam", "property": "relaxed structure and ground state", "method": {"name": "optB86b-vdW", "program": "VASP 6.6.1", "in_general": "The crystal is relaxed with density functional theory in VASP, a plane-wave PAW code, using optB86b-vdW, a nonlocal van der Waals functional, with spin. DFT starts from a learned potential's guess (PET-MAD or PET-OMat) where that lies near the starting structure, and from the starting structure too where the guess goes far. A few collinear magnetic orders are tried wherever a moment survives, and the relaxation keeps the starting symmetry unless such an order lowers it. All this is at 0 K, for perfectly ordered crystals, without zero-point energy, spin–orbit coupling or a Hubbard U. VASP gives the energies, forces and stresses, and our own optimiser moves the atoms and the cell, with the stress corrected for the finite cutoff."}, "values": {"volume_Å3_per_atom": 7.72, "density_g_per_cm3": 0.79, "formation_energy_eV_per_atom": -0.101, "band_gap_eV": 5.45, "least_direct_gap_eV": 5.45, "magnetic_order": "none"}, "structure": {"cell": {"a": 4.076, "b": 8.939, "c": 7.629}, "sites": [["Be", "4a", 0, 0, 0.25], ["Be", "8j", 0.122, 0.1682, 0], ["H", "8j", 0.2285, 0.8135, 0], ["H", "16k", 0.2304, 0.0888, 0.1526]], "relaxed_in": "optB86b-vdW", "starting_structure": "a measured one from the Crystallography Open Database", "before_relaxation": {"space_group": "Ibam", "cell": {"a": 4.16, "b": 9.082, "c": 7.707}, "sites": [["Be", "4a", 0, 0, 0.25], ["Be", "8j", 0.1253, 0.1699, 0], ["H", "8j", 0.2177, 0.8055, 0], ["H", "16k", 0.1949, 0.0895, 0.1515]]}}, "measured": ["Measured at an unlisted temperature: a = 4.160 Å, b = 9.082 Å and c = 7.707 Å (Smith et al., Solid State Communications 67, 491, 1988; COD 1540992). The relaxed volume is 4.5% smaller. In the measured cell, the relaxed fractional coordinates put every atom but H within 0.03 Å of its measured place, and every H within 0.15 Å. A measured place of H is often rough, above all where it was found with X-rays, which hardly see H and put it too near the atom that it is bonded to."], "notes_on_the_results": {"notes": ["Relaxed BeH₂: space group Ibam, 18 atoms in the primitive cell, 7.72 Å³ per atom, 0.79 g/cm³", "Neighbours: Be1 has 4 H at 1.44 Å [BeH₄ tetrahedron, angles 98 to 118°]. Be2 has 4 H (2 at 1.43 and 2 at 1.44 Å) [BeH₄ tetrahedron]. H1 has 2 Be at 1.44 Å (122° apart). H2 has 2 Be at 1.43 and 1.44 Å (119° apart). The shortest Be–Be distance is 2.48 Å.", "Formation energy: −0.101 eV per atom, from hcp Be (space group P6_3/mmc) and H₂ molecules.", "Magnetism: no moments survive from a start with parallel spins.", "Band gap (optB86b-vdW): 5.45 eV, direct, at the zone-boundary point k = (0, 1, 0). Here k is in the reciprocal axes of the conventional cell."]}, "run_times": {"this_calculation": ["VASP, optB86b-vdW single point, 2 runs (18 atoms): 20 s (45 k-points, spin-polarised, light settings) and 32 s (144 k-points) on 32 vCPUs.", "The learned potential PET-OMat, finite-difference Hessian to precondition DFT's relaxation (18 atoms): 10 s on 4 vCPUs (AMD EPYC).", "VASP, optB86b-vdW relaxation (18 atoms, 45 k-points, 3 steps): 37 s on 32 vCPUs (Intel Xeon).", "VASP, optB86b-vdW single point with band energies (18 atoms, 81 k-points, bands at 124 k-points): 50 s on 32 vCPUs (AMD EPYC).", "Together these used 75 vCPU-minutes."]}}